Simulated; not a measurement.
{"formula": "VMoSe2S2", "space_group": "P-6m2", "property": "relaxed structure and formation energy", "method": {"name": "r²SCAN+rVV10", "program": "dft", "known_error": "On layered crystals in our tests, it missed measured formation enthalpies by 0.08 eV per atom and volumes by 1.9% on average. Its competing phases and elements may have used any of our builds. Put on one zero, their energies agreed within 0.13 meV per atom in nine of ten, but about one magnetic run in fifty ended in another state."}, "notes": ["A learned potential took the relaxation's first steps, and DFT finished it. No distortion of lower symmetry was looked for, except any that an order of spins or orbitals brings, so the crystal may be unstable against one.", "The hull is built from a list of measured and predicted phases of these elements, in the same method. Most of those were relaxed by a learned potential and then loosely by DFT, which in a few left the potential's cell as it was.", "In our tests the cohesive energies of 22 transition metals missed by 0.4 eV per atom on average, and a compound carries its elements' errors in proportion.", "Through its 6 S, V shares edges with 6 V. Through its 6 Se, Mo shares edges with 6 Mo.", "The formation energy is relative to bcc V, bcc Mo, trigonal Se and orthorhombic S₈.", "Our list of phases has no other structure of this formula, so none was compared.", "Without a U, r²SCAN+rVV10 can turn an insulating sulfide or selenide with moments into a metal, as r²SCAN did GaV₄S₈ in our tests, though most such metals had no gap in HSE06 either.", "r²SCAN+rVV10 can give a metal moments that are too large, or that the real one lacks, and can choose the wrong order."], "caution": "Some of these results are doubtful; see the notes after them.", "values": {"formation_energy_eV_per_atom": -0.893, "energy_above_hull_meV_per_atom": 39, "cohesive_energy_eV_per_atom": 4.64, "band_gap_eV": 0.0, "states_at_fermi_level_per_eV_per_atom": 0.21, "unenhanced_sommerfeld_coefficient_mJ_per_K2_per_mol_of_atoms": 0.5, "density_g_per_cm3": 5.33, "volume_Å3_per_atom": 19.15, "magnetic_order": "ferromagnetic", "kind_of_order_is_decided_in_this_method": false, "net_moment_μB_per_formula_unit": 1.0, "dimensions_of_bonding": 2, "is_polar": false, "nearest_neighbours_Å": {"V–S": 2.38, "Mo–Se": 2.52}, "neighbours": {"V": "6 S at 2.38 Å and 6 V at 3.25 Å [VS₆ trigonal prism]", "Mo": "6 Se at 2.52 Å and 6 Mo at 3.25 Å [MoSe₆ trigonal prism]", "Se": "3 Mo at 2.52 Å", "S": "3 V at 2.38 Å"}, "lowest_mixture_of_other_formulas": [{"formula": "Mo3Se4S2", "space_group": "Cmcm", "share_of_atoms": 0.5, "formation_energy_eV_per_atom": -0.834, "structure_is_from": "our own calculations"}, {"formula": "V3S4", "space_group": "C2/m", "share_of_atoms": 0.389, "formation_energy_eV_per_atom": -1.323, "structure_is_from": "the Materials Project"}, {"formula": "Se", "share_of_atoms": 0.111}], "energy_above_that_mixture_meV_per_atom": 39}, "structure": {"cell": {"a": 3.249, "c": 12.573}, "sites": [["V", "1a", 0, 0, 0], ["Mo", "1d", "1/3", "2/3", 0.5], ["Se", "2g", 0, 0, 0.3667], ["S", "2h", "1/3", "2/3", 0.1163]], "relaxed_in": "r²SCAN+rVV10", "before_relaxation": {"source": "a calculated one, made by putting other elements into a structure from the Materials Project or the Crystallography Open Database and relaxing it with the learned potential PET-OMat", "space_group": "Amm2", "cell": {"a": 19.061, "b": 3.259, "c": 5.642}, "sites": [["V", "2a", 0, 0, 0], ["Mo", "2b", 0.5, 0, 0.223], ["Se", "4c", 0.4113, 0, 0.8896], ["S", "4c", 0.0772, 0, 0.3333]]}}, "notes_on_the_results": {"notes": ["The states at the Fermi level are averaged over about 0.1 eV. Its bands overlap so little that this average may be what gives it most of them, so they and the Sommerfeld coefficient are only rough.", "The crystal's relaxation moved far from the starting structure.", "The crystal's relaxation began in space group Amm2 with 6 atoms in the primitive cell, and ended within 0.03 Å of the higher symmetry of space group P-6m2.", "The strongest bonds, judged by their lengths, form layers, and the shortest contact between those is Se–S at 3.66 Å.", "The magnetic order is undecided, since the lowest states are too close to rank with confidence.", "It has no gap, as the valence and conduction bands overlap, by at least 0.15 eV."]}, "run_times": {"relaxation_and_ground_state": ["r²SCAN+rVV10 single point, 5 runs (6 atoms): from 13 s (64 k-points, spin-polarised) to 29 s (288 k-points, spin-polarised, light settings) on 4 vCPUs (AMD EPYC), summing to 1.8 min.", "r²SCAN+rVV10 single point, 10 runs (spin-polarised): from 9 s (6 atoms, 576 k-points, light settings) to 67 s (12 atoms, 378 k-points) on 16 vCPUs (AMD EPYC), summing to 5.5 min.", "r²SCAN+rVV10 relaxation, 11 runs: from 14 s (6 atoms, 432 k-points, 4 steps) to 85 s (24 atoms, 108 k-points, spin-polarised, 6 steps) on 16 vCPUs (AMD EPYC), summing to 7.7 min.", "r²SCAN+rVV10 single point with band energies, 4 runs (6 atoms, 756 k-points, spin-polarised): from 21 s (bands at 10 k-points) to 69 s (bands at 1,085 k-points) on 16 vCPUs (AMD EPYC), summing to 2.5 min.", "Together these used 4.3 vCPU-hours."]}}